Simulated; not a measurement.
{"formula": "La3Au4In4", "space_group": "Immm", "property": "plasma frequency and Fermi velocity", "method": {"name": "r²SCAN", "program": "The DFT code and BoltzTraP2 26.3.1", "known_error": "In our tests on 28 metals, its plasma frequencies missed the measured ones by 13% in the median and were mostly too high, most of all in the magnets Fe and FeSn, at 1.7 and 2.6 times the measured."}, "notes": ["BoltzTraP2 interpolated the bands from 2349 irreducible k-points. The sums over the Fermi surface are at 300 K, without spin–orbit coupling. The plasma frequency is Drude's, unscreened. All electrons are taken to have one mean free path λ, which isn't calculated. Correlations that make electrons heavier are left out."], "values": {"plasma_frequency_eV": 3.19, "rms_fermi_velocity_1e5_m_per_s": 3.91, "resistivity_times_mean_free_path_1e-16_ohm_m2": 20.8, "lowest_plasma_frequency_eV": 2.62, "highest_plasma_frequency_eV": 4.0, "resistivity_times_mean_free_path_along_best_axis_1e-16_ohm_m2": 13.3, "resistivity_times_mean_free_path_along_worst_axis_1e-16_ohm_m2": 30.1}, "structure": {"cell": {"a": 4.482, "b": 7.764, "c": 15.615}, "sites": [["La", "2a", 0, 0, 0], ["La", "4j", 0.5, 0, 0.3791], ["Au", "4h", 0, 0.1924, 0.5], ["Au", "4i", 0, 0, 0.22], ["In", "8l", 0, 0.3043, 0.329]], "relaxed_in": "r²SCAN", "starting_structure": "a calculated one from the Alexandria database"}, "ground_state": {"method": "r²SCAN", "program": "dft", "energy_above_hull_meV_per_atom": 32, "magnetic_order": "none"}, "notes_on_the_results": {"notes": ["The plasma frequency is 4.00 eV along a, 2.76 along c and 2.62 along b, with a root mean square of 3.19. On their own k-mesh, these sums have 0.63 states per eV and atom at the Fermi level.", "The resistivity times λ is 13.3 × 10⁻¹⁶ Ω m² along a, 28.1 along c and 30.1 along b, with a harmonic mean of 20.8."]}, "run_times": {"this_property": ["r²SCAN single point with band energies, 10 runs (11 atoms, 160 k-points): from 13 s (bands at 60 k-points) to 63 s (bands at 1,174 k-points) on 16 vCPUs (AMD EPYC), summing to 5.9 min.", "BoltzTraP2, band interpolation and Boltzmann transport, 5 runs (11 atoms, 6 bands): from 3 s (60 irreducible k-points) to 31 s (2,349 irreducible k-points) on 4 vCPUs (AMD EPYC), summing to 47 s.", "Together these used 97 vCPU-minutes."]}}